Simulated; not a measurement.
{"step": "Rh(EtCp)(chd)* → Rh(cyclo[C(CHCH3)CHCHCHCH])(chd)* + H*", "covered_by": "CO*, 13 in the cell, or 7.3 a nm²", "abbreviations": {"EtCp": "ethylcyclopentadienyl, C7H9", "chd": "1,3-cyclohexadiene, C6H8"}, "face": "Rh(211)", "about": "Part of a network of reactions for the thermal atomic layer deposition of Rh on itself. The slab was cut from the crystal at rev-vdW-DF2's lattice (a = 3.811 Å), and is 8.4 Å thick, with its lowest 50% of atoms held. It has (111) terraces three atoms wide, between (100) steps. In rev-vdW-DF2's tests of this slab with Cl, CO and an adatom, a finer k-mesh than the energies' moved an energy of adsorption by up to 0.02 eV (1.3%), a wider cell (where the site was the same) by 0.006 eV (0.4%), and more held layers by 0.03 eV (1.7%), where the percentages are of those energies' mean size. The clean slab has no moment in rev-vdW-DF2, but r²SCAN+rVV10 has a magnetic state that is 2 meV an atom lower, which isn't used.", "method": "Plane-wave PAW DFT in our DFT code. rev-vdW-DF2 made the structures and vibrations, from starts that learned potentials proposed, and r²SCAN+rVV10, optB88-vdW and RPBE are single points on those structures. optB88-vdW is close kin to rev-vdW-DF2, so their agreement shows little. RPBE has no dispersion, so it binds large fragments too weakly, to the slab and to each other. A star marks what is adsorbed. Energies are electronic, with no zero-point energy unless they say so. PET-MAD ran with D3 dispersion. The slab is Rh120, with its lowest 60 atoms held, in a cell of 1.78 nm² by 27.5 Å, with a dipole correction. Its k-mesh is 2×2 shifted for structures and 2×2 shifted for energies, which are extrapolated from a Gaussian smearing of 0.2 eV. Each energy had a search for lower electronic states. rev-vdW-DF2's also tested for a magnet, and the other methods have spin only where it found one. In a bond or a structure the slab's atoms are marked (s) and the layer's (l), and z is from the slab's highest atom under the layer alone. Atoms count as bonded within 1.22 times the sum of their covalent radii plus 0.1 Å, and hollows of different stacking aren't told apart. Wavenumbers are with the slab held still, so by the reduced mass the stretch of a bond to one of its atoms is too low, by up to about half where that atom is much the lighter. The layer is held still too, so the stretch of a heavy atom's bond to one of its light atoms can be several times too low. The layer's copies are spectators, and whatever the equation names is added to them. Every structure has that same count, which stay whole on the slab but are arranged anew, and its energy is taken against the layer alone, as its own search arranged it, which needn't be the lowest way. What is added can squeeze the spectators into the rest of a small cell, which can cost more than on a wide face at this coverage. Only a metal atom that is added, bare or in a complex, may bond to spectators, and not if one of its ligands is their like. Any other bond to one counts as another species, and so as another step. Whether such a layer would form, or last at a process's temperature, isn't tested here. Each reactant and product is at its lowest found, in a cell of its own with the whole layer. But Rh(EtCp)(chd)* was sought by landing the free molecule, so a lower form may lie behind a barrier. A path may pass through such a form, and the values still count from the given one.", "the_layer_alone_in_rev-vdW-DF2": {"copies_by_their_bonds": {"C to 2 Rh": 9, "C to 3 Rh": 4}}, "search": "The learned potential PET-MAD began 18 scans and 40 guesses with the bonds half made, tried tops in 64 further arrangements of the spectators, and refined the lowest. DFT tried 3 of its lowest paths, and a lower one may exist. Moves between sites, of the spectators too, are taken to be faster than the step.", "known_errors": ["Against 15 barriers of small molecules on Ru, Rh, Ir and NiAl, derived from measurements (three are those of functionals that match molecular beams, one of them RPBE), the mean absolute error was 0.41 eV (46% of the mean size) in rev-vdW-DF2, 0.50 (55%) in r²SCAN+rVV10, 0.35 (39%) in optB88-vdW and 0.16 (18%) in RPBE. On average rev-vdW-DF2 put the 7 from the gas 0.56 eV (77%) too low, the 5 splittings on the surface 0.29 eV (31%) too low and the 3 recombinations 0.28 eV (22%) too high. In rev-vdW-DF2, 29 differences between them of over 0.2 eV (0.87 on average) were 58% off, and 86% had the right sign. So rev-vdW-DF2 missed our pass mark (0.2 eV and 25%, with differences under 50% off and 85% right in sign). RPBE met it. Trends between faces are barely tested. No measured case had a halogen, a precursor or a large ligand, or was on Mo or a silicide.", "In all 26 whole reactions that were checked against tabulated enthalpies (of metal halides, carbonyls and RuO₄), all four methods put the way from the gaseous precursor to the film too far uphill, by a mean 1.6 to 1.9 eV a molecule (47% to 57% of the mean size). Their spread doesn't show this error, and how it's shared among the steps is unknown.", "That check is of clean faces. Among spectators only two values were checked, water's binding among O on Ru and CO's barrier to burning among O on Rh (with 0.44 of a layer, against the measured 0.5), and the mean absolute error was 0.18 eV (20% of the mean size) in rev-vdW-DF2, 0.33 (37%) in r²SCAN+rVV10, 0.18 (21%) in optB88-vdW and 0.27 (30%) in RPBE. These are too few for a pass.", "A lower arrangement may exist. A fragment that is no step's reactant has seldom had such a start.", "Of 161 random states and tops on covered faces, a search twice as long from another seed found one lower by over 0.1 eV for 29 (18%), by 1.12 eV at most, and only a higher one for 25. It found one for 1 of the 2 that had none.", "In 14 random cases with no spin in the narrower cells, VASP's r²SCAN+rVV10 gave the saddles' heights over their two ends within 0.008 eV of this program's on average (1.0% of their mean size), and 0.04 eV at worst."], "outcome": "The top is a saddle that was converged on DFT's forces, with a negative curvature along its mode. DFT relaxations from its two sides gave the structures before and after it. Those could stop at 0.05 eV/Å, so either may be a shelf and no true minimum.", "top_above_the_reactants_eV": {"covered": {"rev-vdW-DF2": 0.7, "r²SCAN+rVV10": 0.63, "optB88-vdW": 0.79, "RPBE": 1.11, "range": "0.48 eV, 59% of their mean size (0.16 eV without RPBE)"}, "clean": {"rev-vdW-DF2": 0.74, "r²SCAN+rVV10": 0.72, "optB88-vdW": 0.81, "RPBE": 0.87}}, "top_above_the_free_molecule_eV": {"covered": {"rev-vdW-DF2": -2.01, "r²SCAN+rVV10": -2.6, "optB88-vdW": -2.04, "RPBE": 2.07, "range": "4.67 eV, 214% of their mean size (0.59 eV without RPBE)", "signs": "differ, but only by RPBE's"}, "clean": {"rev-vdW-DF2": -2.89, "r²SCAN+rVV10": -3.52, "optB88-vdW": -2.75, "RPBE": 0.43}}, "rise_of_the_top_from_the_clean_face_eV": {"rev-vdW-DF2": 0.88, "r²SCAN+rVV10": 0.92, "optB88-vdW": 0.71, "RPBE": 1.64, "range": "0.93 eV, 90% of their mean size (0.21 eV without RPBE)", "signs": "agree"}, "entrance": "PET-MAD pressed the molecule through the layer onto the slab and lifted it off in several ways, and DFT relaxed only the highest point of the lowest one or two, with the height of its centre held and springs that keep its bonds from stretching far, which can raise it. A point whose layer then moved by over 0.8 Å is passed over, so the easiest way in may be lower. It lay 4.6 Å from the slab, and at -0.36 eV against the free molecule in rev-vdW-DF2. So no clear barrier over the gas was seen, but the potential may hide one further in. The layer moved by up to 0.3 Å in that relaxation, so a point further in may lie higher.", "rates": {"about": "By transition-state theory, at kT/h over the highest in free energy of the top and the two sides, with no tunnelling, diffusion or count of equivalent paths. Where two fragments meet, a constant is per site, and is to be multiplied by both coverages. The adsorbate's atoms vibrate harmonically on a rigid slab, with imaginary modes and those under 50 cm⁻¹ raised to that, which understates the entropy of what is loosely bound. They leave out the layer's own vibrations and the entropy of its arrangements. The products apart have no energy here, so no rise to them is counted.", "°C": [200, 300, 400], "forward": {"rev-vdW-DF2_zero_point_change_to_the_top_eV": -0.15, "rev-vdW-DF2_prefactor_over_the_top_at_300_°C_per_s": "1.4e+12", "log10_rate_constant_per_s": {"rev-vdW-DF2": [6.3, 7.4, 8.1], "r²SCAN+rVV10": [7.0, 7.9, 8.6], "optB88-vdW": [5.3, 6.6, 7.4], "RPBE": [1.9, 3.8, 5.0], "range": [5.1, 4.1, 3.6], "range_without_RPBE": [1.7, 1.3, 1.2]}}, "from_the_gas": {"about": "Of an ideal gas that is trapped at every collision, and then either leaves or takes this step, on 15 sites a nm². It assumes a free way to where the path begins, which may be a ready hole in the layer, so the real chance may be orders of magnitude lower.", "collisions_per_site_and_s_at_10_Pa": [4900.0, 4400.0, 4100.0], "log10_chance_per_collision_if_the_way_in_is_free": {"rev-vdW-DF2": [0.0, 0.0, 0.0], "r²SCAN+rVV10": [0.0, 0.0, 0.0], "optB88-vdW": [0.0, 0.0, 0.0], "RPBE": [-27.8, -24.0, -21.3], "range": [27.8, 24.0, 21.3], "range_without_RPBE": [0.0, 0.0, 0.0]}}}, "in_rev-vdW-DF2": {"apart": {"Rh(EtCp)(chd)*": "Rh to 3 Rh; C to 1 Rh (×3)"}, "along_the_path": {"before": {"eV_against_the_top_on_the_structures_mesh": -0.7, "parting_C6–H7_Å": 1.1, "bonded": "Rh to 3 Rh; C to 1 Rh (×3)"}, "top": {"eV_against_the_top_on_the_structures_mesh": 0.0, "parting_C6–H7_Å": 1.61, "bonded": "Rh to 3 Rh; C to 1 Rh (×4); H to 2 Rh"}, "after": {"eV_against_the_top_on_the_structures_mesh": -0.31, "parting_C6–H7_Å": 2.52, "bonded": "Rh to 3 Rh; C to 1 Rh (×4); H to 3 Rh"}}, "at_the_top": {"bonds_to_the_slab_Å": {"Rh1–Rh(s)": [2.62, 2.69, 2.92], "C6–Rh(s)": [2.49], "H7–Rh(s)": [1.79, 1.81], "C9–Rh(s)": [2.22], "C10–Rh(s)": [2.27], "C12–Rh(s)": [2.11]}, "own_bonds_Å": {"C2–C6": 1.5, "C6–C9": 1.43, "C9–C10": 1.44, "C10–C12": 1.46, "Rh1–C14": 2.4, "C12–C14": 1.46, "Rh1–C16": 2.14, "C9–C16": 1.48, "C14–C16": 1.43, "Rh1–C18": 2.14, "Rh1–C20": 2.14, "C18–C20": 1.43, "Rh1–C22": 2.27, "C20–C22": 1.41, "C22–C24": 1.51, "C24–C27": 1.54, "Rh1–C30": 2.22, "C18–C30": 1.42, "C27–C30": 1.5}, "bader_charge_e": 0.77, "bader_charges_e": {"Rh1": 0.33, "C2": 0.04, "C6": -0.04, "C9": -0.06, "C10": -0.09, "C12": -0.09, "C14": -0.09, "C16": -0.08, "C18": -0.07, "C20": -0.08, "C22": -0.06, "C24": 0.05, "C27": 0.05, "C30": -0.06}, "work_function_eV": {"the_layer_alone": 6.81, "with_it": 5.32}, "wavenumbers_cm-1": "503i 59 67 79 92 104 109 120 132 144 171 185 211 236 266 277 285 294 324 337 428 446 456 529 539 584 588 624 645 763 770 780 807 810 821 826 841 851 886 890 905 913 937 965 978 982 986 990 993 1008 1040 1052 1057 1079 1113 1127 1153 1157 1186 1210 1234 1259 1286 1298 1310 1324 1340 1358 1365 1392 1412 1415 1423 1437 1448 1458 1481 2922 2930 2956 2961 2979 3014 3028 3054 3065 3083 3084 3089 3095 3111 3122 3135", "to_the_nearest_spectators_Å": ["H8–O(l) 2.03", "H13–O(l) 2.08", "H31–O(l) 2.27"], "structure_Å": "Rh1 0.00 0.00 1.62; C2 2.19 -3.01 3.53; H3 1.39 -2.43 4.01; H4 1.77 -3.96 3.18; H5 2.94 -3.27 4.30; C6 2.88 -2.23 2.45; H7 2.29 -2.95 1.14; H8 3.89 -2.56 2.20; C9 2.66 -0.83 2.30; C10 3.44 0.02 1.44; H11 4.45 -0.21 1.12; C12 2.91 1.37 1.53; H13 3.54 2.25 1.44; C14 1.80 1.34 2.48; H15 1.38 2.24 2.93; C16 1.65 0.01 2.99; H17 1.30 -0.22 3.99; C18 -2.09 0.23 2.05; H19 -2.73 0.71 1.31; C20 -1.77 -1.16 1.95; H21 -2.13 -1.77 1.12; C22 -0.86 -1.65 2.92; H23 -0.45 -2.64 2.75; C24 -1.01 -1.17 4.35; H25 -1.88 -1.71 4.76; H26 -0.16 -1.50 4.97; C27 -1.20 0.35 4.42; H28 -0.34 0.84 4.92; H29 -2.08 0.61 5.04; C30 -1.40 0.95 3.06; H31 -1.43 2.04 3.00; Rh(s) -0.30 -0.59 -0.91; Rh(s) 1.62 1.23 -0.13; Rh(s) 2.14 -1.41 0.22; Rh(s) 2.71 -4.17 -0.10; O(l) 5.66 -3.22 1.45; O(l) 4.02 4.28 1.44; O(l) -2.67 3.04 1.38"}}, "notes": ["Rh(EtCp)(chd)* is bound differently on the clean face (Rh to 5 Rh; C to 1 Rh (×4); C to 2 Rh), so the two faces' values are of unlike states.", "The two faces' tops are bound in unlike ways, so their difference includes a change of path.", "In RPBE the reactant lies above the free molecule at this structure, so barriers and rates from that state mean little there."], "doubts": ["Some of these results are doubtful; see the notes after them."], "notes_on_the_results": {"doubts": ["Rh(EtCp)(chd)* on the clean face has a ring that lies on the slab, and holds its Rh by only one carbon, so it's well on the way to splitting."]}, "run_times": ["a search for a fragment's layers with the learned potential PET-MAD (192 atoms): 8,826 s on 16 vCPUs (AMD EPYC).", "anneals by molecular dynamics, and relaxations with a learned potential, and not DFT (146 atoms): 90 s on one shared H100.", "relaxations with a learned potential, and not DFT (146 atoms): 2 s on one shared H100.", "rev-vdW-DF2 relaxation of a slab in our DFT code, 4 runs (146 atoms): 480 to 1,630 s each on 16 vCPUs (AMD EPYC, Intel Xeon).", "rev-vdW-DF2 single point on a slab in our DFT code, with a search for lower electronic states, 4 runs (146 to 177 atoms): 110 to 986 s each on 16 vCPUs (AMD EPYC, Intel Xeon).", "a search for a fragment's poses with the learned potential PET-MAD (151 atoms): 2,870 s on 16 vCPUs (Intel Xeon).", "a search for a step's saddles with the learned potential PET-MAD, 2 runs (151 to 177 atoms): 1,789 to 3,333 s each on 16 vCPUs (AMD EPYC, Intel Xeon).", "a search for a fragment's poses among spectators with the learned potential PET-MAD (177 atoms): 3,233 s on 16 vCPUs (AMD EPYC).", "rev-vdW-DF2 search for a saddle and its ends in our DFT code, with the learned potential PET-MAD choosing the steps (177 atoms): 4,172 s on 16 vCPUs (AMD EPYC).", "r²SCAN+rVV10 single point on a slab in our DFT code, with a search for lower electronic states, 2 runs (146 to 177 atoms): 294 to 307 s each on 16 vCPUs (AMD EPYC).", "optB88-vdW single point on a slab in our DFT code, with a search for lower electronic states, 2 runs (146 to 177 atoms): 131 to 336 s each on 16 vCPUs (AMD EPYC, Intel Xeon).", "RPBE single point on a slab in our DFT code, with a search for lower electronic states, 2 runs (146 to 177 atoms): 79 to 243 s each on 16 vCPUs (AMD EPYC, Intel Xeon).", "rev-vdW-DF2 force constants of an adsorbate by finite differences in our DFT code, 6 runs (177 atoms): 1,424 to 3,453 s each on 16 vCPUs (AMD EPYC, Intel Xeon)."]}